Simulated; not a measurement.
{"formula": "AgBrF5", "space_group": "P-1", "property": "effective masses", "method": {"name": "r²SCAN+rVV10 without spin–orbit coupling or phonons, as the bare bands' conductivity masses, averaged over each edge's carriers at 300 K", "program": "The DFT code and BoltzTraP2 26.3.1", "known_error": "We have no test on magnets, whose masses depend strongly on the functional."}, "notes": ["A carrier's mass is the harmonic mean over directions.", "The distance to the next band is the least at one k-point, among the states within 0.1 eV of the edge.", "The moments are held in their order, which a real crystal may have lost at 300 K. Another order, even of nearly the same energy, can halve or double a heavy mass.", "Values are capped at 50 mₑ. A heavier mass is only rough, and the interpolation's noise can make it far too light.", "The remaining notes are on the crystal's structure and ground state.", "Without a U, the gap in r²SCAN+rVV10 of a compound with moments on an open d shell can be several times too narrow.", "r²SCAN+rVV10 can choose the wrong magnetic order, or give one to a crystal that really has none."], "caution": "Some of these results are doubtful; see the notes after them.", "structure": {"cell": {"a": 5.285, "b": 5.997, "c": 6.941, "alpha": 92.3, "beta": 98.66, "gamma": 98.71}, "sites": [["Ag", "1a", 0, 0, 0], ["Ag", "1f", 0.5, 0, 0.5], ["Br", "2i", 0.2485, 0.5328, 0.7551], ["F", "2i", 0.2191, 0.4096, 0.9918], ["F", "2i", 0.2847, 0.8424, 0.8831], ["F", "2i", 0.2392, 0.0484, 0.2628], ["F", "2i", 0.2878, 0.6632, 0.4985], ["F", "2i", 0.2204, 0.2437, 0.6461]], "relaxed_in": "r²SCAN+rVV10", "starting_structure": "a calculated one from the Alexandria database"}, "values": {"electron_mass_mₑ": 1.5, "electron_masses_by_direction_mₑ": {"along [101]": 0.5, "at 9° from [1−1−1]": "over 50", "at 15° from [110]": "over 50"}, "electron_density_of_states_mass_mₑ": 7.7, "effective_density_of_conduction_states_at_300_K_per_cm3": 5.4e+20, "distance_to_the_next_conduction_band_of_its_spin_eV": 0.02, "hole_mass_mₑ": 1.9, "hole_masses_by_direction_mₑ": {"along [101]": 0.71, "at 5° from the normal to the ac plane": 9.7, "at 16° from [10−1]": 23}, "hole_density_of_states_mass_mₑ": 7.2, "effective_density_of_valence_states_at_300_K_per_cm3": 4.9e+20, "distance_to_the_next_valence_band_of_its_spin_eV": 0.07}, "ground_state": {"method": "r²SCAN+rVV10", "program": "dft", "energy_above_hull_meV_per_atom": 26, "magnetic_order": "antiferromagnetic"}, "notes_on_the_results": {"notes": ["Electrons: 0.50 mₑ along [101], 120 at 9° from [1−1−1] and 350 at 15° from [110], with a harmonic mean of 1.48. Their density-of-states mass, with all bands and valleys, is 7.73 mₑ. At the edge's own wavevector, the next band of its spin lies 0.05 eV higher. Among the states within 0.1 eV of the edge, that vertical distance falls to about 0.02 eV.", "HSE06 puts a band edge in another valley, so the masses may differ from these.", "The gap of these bands, 0.81 eV, is well under HSE06's, 2.47, so their edges may be other states than the real ones, or have other shapes.", "The magnetic cell is twice as large as the crystal's primitive cell. That folds the bands, so the next band can be the same one, brought from another wavevector.", "The remaining notes are on the crystal's structure and ground state.", "The crystal's relaxation moved far from the starting structure."]}, "run_times": {"this_property": ["r²SCAN+rVV10 single point with band energies, 8 runs (28 atoms, 105 k-points, spin-polarised): from 20 s (bands at 1 k-point) to 92 s (bands at 160 k-points) on 16 vCPUs (AMD EPYC), summing to 8.2 min.", "BoltzTraP2, band interpolation and Boltzmann transport (28 atoms, 14 bands, 595 irreducible k-points): 10 s on 4 vCPUs (AMD EPYC).", "Together these used 2.2 vCPU-hours."]}}